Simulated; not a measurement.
{"formula": "Ba2BiAs2", "space_group": "Cmmm", "property": "orbital make-up of the electronic states", "method": {"name": "r²SCAN+rVV10, with Löwdin's projections of the states", "program": "our DFT code", "known_error": "In our tests on 61 crystals, our DFT code and VASP agreed within 0.05 eV on a centre and 1 point on a share nine times in ten, but another choice of orbitals often changes a share by 10 to 60% of itself, and typically moves a centre by 0.1 eV, or by 0.3 for an early metal's d and 0.7 for a metal's p."}, "notes": ["Our DFT code projects the states on free atoms' orbitals, made orthogonal by Löwdin's method, and our own script averages over energy, so counts and shares are approximate.", "A shell's centre is the mean energy of the middle 80% of its filled states, over all its element's atoms, and its marks are the means around their 10% and 90% points. Its count includes its share of the bonds, so a formally empty shell has one too.", "Energies are from the Fermi level, and states are counted down to −17 eV. A shell may have gaps between its marks, so its centre is a mean and needn't be a level. Weight in a distant band can pull a mark far out, and the centre too.", "Densities of states are of both spins, and are converged to about 5%, except beside narrow peaks and in dips. Those at the Fermi level are averaged over about 0.1 eV, so beside a steep edge they take in its tail.", "The rest of the states lies in shells that aren't named, such as most elements' outer s, or in no orbital, as between the atoms. Most metals' empty p shells aren't projected on, so their neighbours' counts and shares take in part of that weight.", "The empty d shell of Ba is projected on for the shares, and not for the counts.", "The d shell of Ba is wide enough to take in part of the neighbours' states, so its weight at the Fermi level can be too high.", "These states are calculated without spin–orbit coupling, which would split Ba 5p and Bi 6p."], "caution": "The crystal's structure or ground state is in some doubt; see the notes after the results.", "values": {"filled_shells": {"Ba 5p": {"electrons_per_atom": 6.0, "centre_eV": -13.85, "lower_mark_eV": -14.3, "upper_mark_eV": -13.0}, "Bi 6s": {"electrons_per_atom": 1.9, "centre_eV": -10.39, "lower_mark_eV": -11.5, "upper_mark_eV": -7.6}, "Bi 6p": {"electrons_per_atom": 4.1, "centre_eV": -1.82, "lower_mark_eV": -4.6, "upper_mark_eV": -0.6}, "As 4s": {"electrons_per_atom": 1.8, "centre_eV": -10.61, "lower_mark_eV": -13.2, "upper_mark_eV": -6.1}, "As 4p": {"electrons_per_atom": 4.0, "centre_eV": -2.81, "lower_mark_eV": -7.0, "upper_mark_eV": -0.9}}, "states_at_the_fermi_level_per_eV_per_atom": 0.35, "mean_states_per_eV_per_atom_in_ranges_from_the_fermi_level": {"−1.5 to 0 eV": 0.5, "−0.3 to 0 eV": 0.33, "0 to 0.3 eV": 0.35, "0 to 1.5 eV": 0.36}, "shares_at_the_fermi_level_percent": {"As 4p": 37, "Bi 6p": 30, "Ba 5d": 21, "As 4s": 7, "Bi 6s": 1, "the rest": 5}, "states_at_the_fermi_level_per_eV_per_atom_of_its_element": {"Ba 5d": 0.18, "Bi 6s": 0.012, "Bi 6p": 0.53, "As 4s": 0.06, "As 4p": 0.33}}, "structure": {"cell": {"a": 4.724, "b": 14.664, "c": 4.604}, "sites": [["Ba", "4i", 0, 0.1285, 0], ["Bi", "2c", 0.5, 0, 0.5], ["As", "4j", 0, 0.2904, 0.5]], "relaxed_in": "r²SCAN+rVV10", "starting_structure": "a calculated one from the Alexandria database"}, "ground_state": {"method": "r²SCAN+rVV10", "program": "our DFT code", "energy_above_hull_meV_per_atom": 57, "magnetic_order": "none"}, "notes_on_the_results": {"notes": ["Within 1.5 eV of the Fermi level the density of states, per eV and atom and averaged over about 0.1 eV, is highest (0.89) at the lower end of that range. Within 1.5 eV of the Fermi level it is lowest (0.27) at +0.40 eV.", "The remaining notes are on the crystal's structure and ground state.", "Another structure of this formula, one built by analogy with a form of Ba₂BiSb₂, in space group Immm, lies 30 meV per atom below the crystal.", "Spin–orbit coupling takes the ground state's density of states at the Fermi level from 0.35 to 0.24 per eV per atom."]}, "run_times": {"this_property": ["Our DFT code, r²SCAN+rVV10 single point with density of states, 2 runs (5 atoms, 8×8×8 k-mesh, 3,150-point k-mesh for the density of states): 15 to 41 s each on 16 vCPUs.", "Of these, the runs added for the analysis of the shells (methods run: r²SCAN+rVV10) used 11 vCPU-minutes.", "Of these, the runs added for the analysis of the Fermi level (methods run: r²SCAN+rVV10) used 4.0 vCPU-minutes.", "A calculation may also rest on runs that weren't added for it."]}}